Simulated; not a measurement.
{"formula": "Ba2CdP2", "space_group": "Cmc2_1", "property": "Bader charges", "method": {"name": "r²SCAN+rVV10, with Bader's analysis of the density", "program": "our DFT code", "known_error": "In our tests on over 100 crystals, our DFT code's and VASP's mean charges of an element differed by 0.01 e in the median, and by about 0.3 e at most, in perchlorates, where our DFT code's match a calculation with all the electrons."}, "notes": ["Sites are numbered by element in the order of the structure's list, and are given only where an element's atoms differ by 0.05 e or more.", "A Bader charge is not an oxidation state: in a salt it's usually smaller, and in an alloy it also counts how the atoms share the space.", "Our own script averages the atoms' charges, and gives any maximum of the density on a bond between two like atoms of a non-metal or metalloid to those atoms."], "caution": "The crystal's structure or ground state is in some doubt; see the notes after the results.", "structure": {"cell": {"a": 4.477, "b": 17, "c": 7.949}, "sites": [["Ba", "4a", 0, 0.0417, 0], ["Ba", "4a", 0, 0.2035, 0.3343], ["Cd", "4a", 0, 0.4054, 0.1454], ["P", "4a", 0, 0.1711, 0.7225], ["P", "4a", 0, 0.4424, 0.8035]], "relaxed_in": "r²SCAN+rVV10", "starting_structure": "a calculated one, made by putting other elements into a structure from the Materials Project or the Crystallography Open Database and relaxing it with the learned potential PET-OMat"}, "values": {"mean_charges_e": {"Ba": 1.31, "Cd": 0.37, "P": -1.5}, "charges_of_unlike_sites_e": {"P1": -1.46, "P2": -1.54}, "mean_basin_volumes_Å3": {"Ba": 28.7, "Cd": 22.4, "P": 35.7}}, "ground_state": {"method": "r²SCAN+rVV10", "program": "our DFT code", "energy_above_hull_meV_per_atom": 0, "magnetic_order": "none"}, "notes_on_the_results": {"notes": ["The remaining notes are on the crystal's structure and ground state.", "At its size, the gap in r²SCAN+rVV10 is typically 20 to 40% too narrow, by our tests, and can be under half the real one."]}, "run_times": {"this_property": ["Our DFT code, r²SCAN+rVV10 single point with Bader charges (10 atoms, 160 k-points): 59 s on 4 vCPUs (Intel Xeon)."]}}